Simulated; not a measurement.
{"formula": "C26H36Al2Cl6N2", "space_group": "P-1", "property": "electric field gradients and quadrupole couplings", "method": {"name": "r²SCAN+rVV10", "program": "dft", "known_error": "In our tests on 74 crystals, 83 quadrupole couplings of various elements lay typically 10% from the measured ones, and within 25% four times in five, though small ones can be far off."}, "notes": ["The gradients are for atoms at rest. Vzz is the tensor's principal value of largest size. A coupling is the size of eQVzz/h, for the isotope's tabulated quadrupole moment Q (Stone, IAEA, INDC(NDS)-0833, 2021). A site's number counts its element's sites in the structure's order.", "Our tests had no ²H, and no ¹⁴N in a molecule. Where water or a CH₃, NH₃ or NH₄ group turns, a measured coupling is an average, and can be far smaller."], "caution": "Some of these results are doubtful; see the notes after them.", "structure": {"cell": {"a": 8.235, "b": 9.214, "c": 10.799, "alpha": 80.97, "beta": 78.59, "gamma": 65.95}, "sites": [["N", "2i", 0.1136, 0.0456, 0.349], ["H", "2i", 0.0546, 0.3755, 0.6755], ["H", "2i", 0.0375, 0.297, 0.5431], ["H", "2i", 0.0133, 0.6741, 0.7106], ["H", "2i", 0.0717, 0.5687, 0.934], ["H", "2i", 0.0828, 0.2138, 0.8817], ["H", "2i", 0.134, 0.5232, 0.4048], ["H", "2i", 0.1743, 0.0122, 0.5284], ["H", "2i", 0.1623, 0.4213, 0.8245], ["H", "2i", 0.1916, 0.6026, 0.1197], ["H", "2i", 0.2306, 0.7512, 0.3395], ["H", "2i", 0.3053, 0.4884, 0.8768], ["H", "2i", 0.2677, 0.6948, 0.547], ["H", "2i", 0.3, 0.9619, 0.9638], ["H", "2i", 0.2977, 0.494, 0.5959], ["H", "2i", 0.3307, 0.7064, 0.8977], ["H", "2i", 0.358, 0.516, 0.219], ["H", "2i", 0.3488, 0.6896, 0.1177], ["H", "2i", 0.4194, 0.5831, 0.6533], ["Al", "2i", 0.3413, 0.0726, 0.2724], ["C", "2i", -0.0013, 0.0404, 0.2658], ["C", "2i", 0.0162, 0.8921, 0.2334], ["C", "2i", 0.0404, 0.6408, 0.3732], ["C", "2i", 0.0798, 0.0149, 0.4696], ["C", "2i", 0.093, 0.103, 0.8521], ["C", "2i", 0.122, 0.813, 0.7815], ["C", "2i", 0.1401, 0.6565, 0.7409], ["C", "2i", 0.1438, 0.7318, 0.285], ["C", "2i", 0.1714, 0.5268, 0.8508], ["C", "2i", 0.2157, 0.9606, 0.899], ["C", "2i", 0.2315, 0.817, 0.8626], ["C", "2i", 0.2678, 0.6298, 0.1783], ["C", "2i", 0.2895, 0.6041, 0.6275], ["Cl", "2i", 0.3017, 0.2061, 0.095], ["Cl", "2i", 0.3892, 0.1907, 0.406], ["Cl", "2i", 0.4823, 0.1695, 0.7364]], "relaxed_in": "r²SCAN+rVV10", "starting_structure": "a measured one from the Crystallography Open Database"}, "values": {"sites": {"N": {"Vzz_1e21_V_per_m2": -5.74, "asymmetry": 0.36, "isotope": "14N", "quadrupole_coupling_size_MHz": 2.84, "highest_NQR_line_MHz": 2.39}, "H1": {"Vzz_1e21_V_per_m2": 2.81, "asymmetry": 0.04, "isotope": "2H", "quadrupole_coupling_size_MHz": 0.194, "highest_NQR_line_MHz": 0.148}, "H2": {"Vzz_1e21_V_per_m2": 2.83, "asymmetry": 0.04, "isotope": "2H", "quadrupole_coupling_size_MHz": 0.196, "highest_NQR_line_MHz": 0.149}, "H3": {"Vzz_1e21_V_per_m2": 2.68, "asymmetry": 0.04, "isotope": "2H", "quadrupole_coupling_size_MHz": 0.185, "highest_NQR_line_MHz": 0.141}, "H4": {"Vzz_1e21_V_per_m2": 2.82, "asymmetry": 0.02, "isotope": "2H", "quadrupole_coupling_size_MHz": 0.195, "highest_NQR_line_MHz": 0.148}, "H5": {"Vzz_1e21_V_per_m2": 2.9, "asymmetry": 0.06, "isotope": "2H", "quadrupole_coupling_size_MHz": 0.201, "highest_NQR_line_MHz": 0.154}, "H6": {"Vzz_1e21_V_per_m2": 2.77, "asymmetry": 0.03, "isotope": "2H", "quadrupole_coupling_size_MHz": 0.191, "highest_NQR_line_MHz": 0.145}, "H7": {"Vzz_1e21_V_per_m2": 2.59, "asymmetry": 0.06, "isotope": "2H", "quadrupole_coupling_size_MHz": 0.179, "highest_NQR_line_MHz": 0.137}, "H8": {"Vzz_1e21_V_per_m2": 2.86, "asymmetry": 0.03, "isotope": "2H", "quadrupole_coupling_size_MHz": 0.197, "highest_NQR_line_MHz": 0.15}, "H9": {"Vzz_1e21_V_per_m2": 2.81, "asymmetry": 0.04, "isotope": "2H", "quadrupole_coupling_size_MHz": 0.194, "highest_NQR_line_MHz": 0.147}, "H10": {"Vzz_1e21_V_per_m2": 2.71, "asymmetry": 0.04, "isotope": "2H", "quadrupole_coupling_size_MHz": 0.188, "highest_NQR_line_MHz": 0.142}, "H11": {"Vzz_1e21_V_per_m2": 2.81, "asymmetry": 0.03, "isotope": "2H", "quadrupole_coupling_size_MHz": 0.194, "highest_NQR_line_MHz": 0.147}, "H12": {"Vzz_1e21_V_per_m2": 2.84, "asymmetry": 0.04, "isotope": "2H", "quadrupole_coupling_size_MHz": 0.196, "highest_NQR_line_MHz": 0.149}, "H13": {"Vzz_1e21_V_per_m2": 2.84, "asymmetry": 0.05, "isotope": "2H", "quadrupole_coupling_size_MHz": 0.196, "highest_NQR_line_MHz": 0.15}, "H14": {"Vzz_1e21_V_per_m2": 2.78, "asymmetry": 0.03, "isotope": "2H", "quadrupole_coupling_size_MHz": 0.192, "highest_NQR_line_MHz": 0.145}, "H15": {"Vzz_1e21_V_per_m2": 2.9, "asymmetry": 0.07, "isotope": "2H", "quadrupole_coupling_size_MHz": 0.201, "highest_NQR_line_MHz": 0.154}, "H16": {"Vzz_1e21_V_per_m2": 2.8, "asymmetry": 0.03, "isotope": "2H", "quadrupole_coupling_size_MHz": 0.193, "highest_NQR_line_MHz": 0.147}, "H17": {"Vzz_1e21_V_per_m2": 2.8, "asymmetry": 0.03, "isotope": "2H", "quadrupole_coupling_size_MHz": 0.194, "highest_NQR_line_MHz": 0.147}, "H18": {"Vzz_1e21_V_per_m2": 2.8, "asymmetry": 0.03, "isotope": "2H", "quadrupole_coupling_size_MHz": 0.193, "highest_NQR_line_MHz": 0.147}, "Al": {"Vzz_1e21_V_per_m2": 1.98, "asymmetry": 0.2, "isotope": "27Al", "quadrupole_coupling_size_MHz": 7.03, "highest_NQR_line_MHz": 2.09}, "C1": {"Vzz_1e21_V_per_m2": 2.7, "asymmetry": 0.92}, "C2": {"Vzz_1e21_V_per_m2": 2.62, "asymmetry": 0.41}, "C3": {"Vzz_1e21_V_per_m2": 0.73, "asymmetry": 0.48}, "C4": {"Vzz_1e21_V_per_m2": 4.07, "asymmetry": 0.49}, "C5": {"Vzz_1e21_V_per_m2": 2.72, "asymmetry": 0.2}, "C6": {"Vzz_1e21_V_per_m2": 2.62, "asymmetry": 0.38}, "C7": {"Vzz_1e21_V_per_m2": 0.6, "asymmetry": 0.88}, "C8": {"Vzz_1e21_V_per_m2": -0.9, "asymmetry": 0.91}, "C9": {"Vzz_1e21_V_per_m2": 0.73, "asymmetry": 0.27}, "C10": {"Vzz_1e21_V_per_m2": 3.34, "asymmetry": 0.02}, "C11": {"Vzz_1e21_V_per_m2": 2.79, "asymmetry": 0.15}, "C12": {"Vzz_1e21_V_per_m2": 0.79, "asymmetry": 0.14}, "C13": {"Vzz_1e21_V_per_m2": 0.7, "asymmetry": 0.75}, "Cl1": {"Vzz_1e21_V_per_m2": 12.2, "asymmetry": 0.07, "Vzz_axis": "towards a neighbouring Al", "isotope": "35Cl", "quadrupole_coupling_size_MHz": 24.1, "highest_NQR_line_MHz": 12.1}, "Cl2": {"Vzz_1e21_V_per_m2": 11.7, "asymmetry": 0.13, "Vzz_axis": "towards a neighbouring Al", "isotope": "35Cl", "quadrupole_coupling_size_MHz": 23.0, "highest_NQR_line_MHz": 11.6}, "Cl3": {"Vzz_1e21_V_per_m2": 11.8, "asymmetry": 0.05, "Vzz_axis": "towards a neighbouring Al", "isotope": "35Cl", "quadrupole_coupling_size_MHz": 23.3, "highest_NQR_line_MHz": 11.7}}}, "ground_state": {"method": "r²SCAN+rVV10", "program": "dft", "energy_above_hull_meV_per_atom": 120, "magnetic_order": "none"}, "notes_on_the_results": {"notes": ["By Löwdin's projections, Cl1's p orbital along the axis of Vzz holds 1.70 electrons, and the two across it 1.90 each on average; Cl2's p orbital along the axis of Vzz holds 1.70 electrons, and the two across it 1.90 each on average; Cl3's p orbital along the axis of Vzz holds 1.70 electrons, and the two across it 1.90 each on average. These counts move charge from anions to cations, so they compare only between sites with like neighbours, and to about 0.03 electron. In our tests such counts followed large changes of a gradient, but not always those of about 10%.", "Where the asymmetry is near 1, Vzz's sign and axis say little.", "The remaining notes are on the crystal's structure and ground state.", "Its volume ends 6% smaller than in the measured structure from which it began. The calculation leaves out thermal and zero-point expansion.", "In our tests on crystals of molecules, so narrow a gap in r²SCAN+rVV10 was typically 25 to 40% narrower than HSE06's, which may itself be too narrow."]}, "run_times": {"this_property": ["r²SCAN+rVV10 single point with electric field gradients (72 atoms, 60 k-points): 46 s on 16 vCPUs (Intel Xeon).", "r²SCAN+rVV10 single point (72 atoms, 60 k-points): 80 s on 16 vCPUs (Intel Xeon).", "Together these used 34 vCPU-minutes."]}}